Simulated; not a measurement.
{"material": "amorphous Zn₆₅Ga₂₃Al₁₂ oxide", "family": "amorphous oxide semiconductors", "design": {"base": "Zn", "second": "Al", "second_percent": 12, "third": "Ga", "third_percent": 23, "fourth": null, "fourth_percent": 0}, "nominal_atomic_percent": {"Al": 5.52, "Ga": 10.57, "O": 54.02, "Zn": 29.89}, "method": "One cell of this glass, which learned potentials quenched from the melt and DFT then relaxed. One cell's values scatter about the glass's. Springs kept the hot anions from pairing. So fast a quench leaves more disorder than a real glass has, and the composition may really crystallise or unmix. VASP then calculated the cells in r²SCAN+rVV10 at one k-point, without spin. A cell counts as relaxed if no force is over 0.15 eV/Å. A learned potential proposes how the ions follow a strain or a field, and directions in which it slides are pinned. That can leave one cell's modulus a fifth too high. The moduli are Voigt's averages, an upper bound. Neighbours are counted within 1.32 times the cation's usual distance to its three nearest anions, and their means are over the cations. The mean bond length averages each kind of bond's median. The formation energy is from the elements' crystals and molecules, whose runs had their own cutoff and k-meshes, with no correction. The electrons' responses are plain r²SCAN's. The spectrum is of independent electrons on a finer mesh, with the empty bands raised by HSE06's shift. Tauc's line is fitted where α is 30,000 to 200,000 per cm, and no gap is given where it ends well below the cells' lowest transitions. The index is at 633 nm, from ε∞ in a finite field, with that spectrum's dispersion.", "check_against_measurements": {"summary": "Against measurements on dense films and bulk glasses of oxides and oxynitrides, this method's mean error, and its root-mean-square error in a change, were: density 1% low and 5% (45 cases); Young's modulus 18% low and 21% (29 cases); index 1% high and 3% (34 cases); dielectric constant κ 3% low and 37% (76 cases); Tauc gap 13% low and 23% (31 cases, and 1 with no value). Over amorphous materials of all sorts, they were 1% high and 2% for 50 bond lengths, and 1% high and 13% for 53 coordination numbers. No formation energy or thermal conductivity was compared.", "properties": {"density": {"bar": "met", "least_change_taken_as_resolved": "12%"}, "Young's modulus": {"bar": "missed, with an error in a change of 21% (23% among films), against a bar of 11% and 64% for predicting no change", "least_change_taken_as_resolved": "26%"}, "refractive index": {"bar": "missed, with an error in a change of 4.1% among films, against a bar of 3.5% and 19% for predicting no change", "least_change_taken_as_resolved": "7%"}, "dielectric constant κ": {"bar": "missed, with an error in a change of 37% (45% among films), against a bar of 15% and 90% for predicting no change", "least_change_taken_as_resolved": "57%"}, "mean bond length": {"bar": "missed, with an error in a change of 2.7% among films, against a bar of 2% and 22% for predicting no change", "least_change_taken_as_resolved": "4%"}, "mean coordination number": {"bar": "missed, with an error in a change of 13% (15% among films), against a bar of 10% and 69% for predicting no change", "least_change_taken_as_resolved": "17%"}}}, "atoms_in_the_cell": {"Al": 5, "Ga": 11, "O": 54, "Zn": 30}, "density_g_per_cm3": 5.259, "youngs_modulus_gpa": 100.036, "mean_coordination": 4.174, "mean_bond_length_angstrom": 1.93, "formation_energy_ev_per_atom": -1.885, "bulk_modulus_gpa": 100.115, "shear_modulus_gpa": 37.51, "failures": [], "structure_from_the_learned_potential": {"cubic_cell_side_angstrom": 10.62, "positions_angstrom": {"Al": [[7.479, 5.668, 5.591], [8.607, 2.981, 9.315], [4.71, 2.708, 2.119], [2.981, 0.086, 0.974], [1.691, 3.334, 7.85]], "Ga": [[2.959, 4.887, 0.52], [6.174, 4.655, 10.45], [8.679, 7.583, 3.906], [4.662, 0.598, 7.029], [1.513, 9.335, 9.197], [9.715, 2.146, 3.452], [4.151, 9.2, 3.78], [0.138, 7.509, 1.162], [6.847, 0.38, 9.405], [3.25, 8.522, 6.619], [9.006, 10.416, 4.986]], "O": [[1.34, 7.799, 10.274], [1.434, 0.817, 1.232], [8.964, 4.779, 5.29], [3.009, 9.939, 10.02], [1.612, 8.81, 7.44], [8.228, 4.052, 7.93], [4.528, 3.791, 0.657], [8.225, 1.376, 8.703], [7.415, 3.273, 10.569], [1.58, 5.408, 4.151], [8.414, 1.523, 4.687], [4.463, 7.38, 9.406], [8.822, 9.784, 6.72], [7.227, 9.213, 9.004], [2.422, 2.403, 9.149], [2.421, 5.162, 9.423], [6.003, 4.715, 5.704], [0.325, 2.18, 7.168], [1.624, 3.907, 1.37], [6.388, 2.667, 2.779], [6.984, 0.32, 0.627], [9.794, 7.311, 8.379], [1.293, 8.001, 2.487], [0.651, 4.832, 7.492], [9.29, 3.855, 2.686], [3.567, 6.351, 1.443], [6.578, 5.366, 1.578], [7.248, 6.399, 4.004], [3.67, 9.352, 1.939], [3.772, 3.137, 3.524], [9.233, 1.077, 2.005], [8.213, 9.325, 3.714], [0.65, 2.579, 4.288], [4.277, 1.258, 1.215], [3.478, 6.65, 6.636], [2.74, 9.001, 4.901], [2.941, 3.818, 6.668], [10.135, 5.962, 0.19], [0.193, 10.492, 4.767], [5.69, 1.934, 6.129], [10.54, 10.292, 9.318], [5.266, 1.051, 8.745], [5.477, 10.457, 3.705], [9.502, 8.898, 0.757], [4.951, 9.381, 6.796], [3.115, 1.043, 6.177], [5.281, 4.226, 8.794], [6.434, 8.332, 1.339], [4.47, 7.289, 3.83], [10.187, 7.55, 5.001], [7.22, 6.188, 9.865], [7.384, 6.956, 6.759], [10.165, 3.033, 10.09], [9.441, 6.7, 2.478]], "Zn": [[7.984, 9.557, 1.786], [6.277, 3.496, 7.247], [1.285, 2.325, 0.041], [1.302, 1.215, 5.6], [7.653, 2.011, 1.387], [6.455, 1.398, 4.389], [9.806, 0.675, 7.795], [2.598, 6.712, 3.101], [8.296, 6.058, 8.27], [9.142, 8.807, 9.423], [1.947, 5.398, 6.068], [6.892, 8.77, 7.104], [0.665, 6.118, 9.14], [4.277, 2.552, 9.551], [4.805, 6.117, 5.318], [6.142, 7.883, 10.045], [5.508, 10.246, 1.717], [8.244, 6.315, 0.929], [7.411, 4.432, 3.059], [9.807, 3.742, 6.639], [3.909, 2.74, 5.41], [10.37, 0.099, 0.753], [0.908, 8.857, 4.131], [5.536, 6.849, 2.261], [1.925, 3.585, 3.293], [3.29, 7.946, 0.223], [4.009, 5.786, 8.425], [10.259, 4.233, 1.015], [10.29, 8.243, 6.774], [10.252, 5.367, 3.928]]}}, "structure_relaxed_by_dft": {"cubic_cell_side_angstrom": 10.558, "positions_angstrom": {"Al": [[7.413, 5.615, 5.551], [8.572, 2.964, 9.229], [4.701, 2.713, 2.126], [2.965, 0.078, 1.022], [1.708, 3.425, 7.916]], "Ga": [[2.924, 4.834, 0.483], [6.135, 4.628, 10.382], [8.615, 7.546, 3.897], [4.644, 0.59, 6.988], [1.497, 9.286, 9.16], [9.692, 2.131, 3.453], [4.152, 9.159, 3.8], [0.126, 7.439, 1.14], [6.809, 0.375, 9.348], [3.227, 8.47, 6.593], [8.942, 10.388, 4.976]], "O": [[1.334, 7.708, 10.186], [1.418, 0.798, 1.307], [8.883, 4.728, 5.206], [2.996, 9.867, 10.007], [1.585, 8.791, 7.396], [8.197, 4.033, 7.854], [4.504, 3.76, 0.648], [8.161, 1.376, 8.607], [7.395, 3.258, 10.488], [1.572, 5.4, 4.102], [8.38, 1.572, 4.711], [4.38, 7.289, 9.301], [8.763, 9.729, 6.697], [7.162, 9.146, 8.943], [2.412, 2.305, 9.091], [2.352, 4.992, 9.296], [5.95, 4.648, 5.652], [0.348, 2.202, 7.16], [1.597, 3.864, 1.357], [6.373, 2.654, 2.77], [6.961, 0.335, 0.631], [9.722, 7.294, 8.32], [1.284, 7.992, 2.438], [0.603, 4.848, 7.421], [9.242, 3.812, 2.648], [3.534, 6.299, 1.408], [6.538, 5.317, 1.578], [7.173, 6.37, 3.978], [3.67, 9.285, 1.957], [3.789, 3.193, 3.53], [9.186, 1.036, 2.031], [8.143, 9.289, 3.714], [0.661, 2.619, 4.315], [4.25, 1.257, 1.251], [3.428, 6.606, 6.581], [2.702, 8.959, 4.878], [2.944, 3.847, 6.682], [10.044, 5.906, 0.158], [0.192, 10.476, 4.73], [5.694, 1.915, 6.12], [10.47, 10.254, 9.298], [5.208, 1.011, 8.72], [5.481, 10.408, 3.693], [9.428, 8.824, 0.748], [4.944, 9.31, 6.726], [3.127, 1.045, 6.098], [5.254, 4.17, 8.729], [6.4, 8.277, 1.312], [4.444, 7.243, 3.816], [10.141, 7.5, 4.967], [7.156, 6.165, 9.794], [7.317, 6.893, 6.716], [10.128, 2.982, 10.0], [9.376, 6.656, 2.464]], "Zn": [[7.942, 9.522, 1.792], [6.29, 3.451, 7.216], [1.281, 2.251, 0.047], [1.31, 1.235, 5.616], [7.651, 2.026, 1.381], [6.434, 1.416, 4.375], [9.782, 0.699, 7.757], [2.588, 6.712, 3.076], [8.264, 6.014, 8.223], [9.056, 8.768, 9.363], [1.896, 5.386, 6.009], [6.868, 8.718, 7.029], [0.638, 6.098, 9.045], [4.253, 2.506, 9.522], [4.763, 6.064, 5.289], [6.051, 7.834, 9.948], [5.492, 10.182, 1.703], [8.166, 6.305, 0.923], [7.379, 4.404, 3.07], [9.768, 3.688, 6.529], [3.922, 2.782, 5.418], [10.311, 0.064, 0.78], [0.896, 8.836, 4.086], [5.516, 6.804, 2.263], [1.933, 3.573, 3.272], [3.28, 7.9, 0.228], [3.972, 5.677, 8.305], [10.182, 4.186, 0.982], [10.245, 8.213, 6.727], [10.196, 5.335, 3.87]]}}, "run_times": ["melt and quench on the learned potential PET-MAD-S 1.6 (with VASP's single points, to correct its pressure), 6 runs (98 to 100 atoms): 3,153 to 4,963 s each on 16 vCPUs (AMD EPYC, Intel Xeon).", "r²SCAN+rVV10 relaxation in VASP, 6 runs (98 to 100 atoms): 602 to 2,601 s each on 16 vCPUs (AMD EPYC, Intel Xeon).", "r²SCAN response to a field in VASP, 4 runs (98 to 100 atoms): 2,168 to 2,920 s each on 16 vCPUs (AMD EPYC).", "r²SCAN+rVV10 force constants in VASP, 4 runs (98 to 100 atoms): 1,247 to 1,593 s each on 16 vCPUs (AMD EPYC).", "r²SCAN+rVV10 elastic constants in VASP, 6 runs (98 to 100 atoms): 1,877 to 2,953 s each on 16 vCPUs (AMD EPYC, Intel Xeon).", "HSE06 levels in VASP, 4 runs (98 to 100 atoms): 233 to 369 s each on 16 vCPUs (AMD EPYC, Intel Xeon).", "r²SCAN optical spectrum in VASP, 4 runs (98 to 100 atoms): 1,551 to 2,972 s each on 16 vCPUs (AMD EPYC)."]}